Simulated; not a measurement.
{"formula": "Ca2CuGe3", "space_group": "Pmm2", "property": "relaxed structure and formation energy", "method": {"name": "r²SCAN", "program": "our DFT code", "known_error": "On alloys and other crystals with few anions or none in our tests, it missed measured formation enthalpies by 0.05 eV per atom and volumes by 1.5% on average. Its competing phases and elements may have used any of our builds. Put on one zero, their energies agreed within 0.13 meV per atom in nine of ten, but about one magnetic run in fifty ended in another state."}, "notes": ["A learned potential took the relaxation's first steps, and DFT finished it. No distortion of lower symmetry was looked for, except any that an order of spins or orbitals brings, so the crystal may be unstable against one.", "The hull is built from a list of measured and predicted phases of these elements, in the same method. Most of those were relaxed by a learned potential and then loosely by DFT, which in a few left the potential's cell as it was.", "In our tests the cohesive energies of 22 transition metals missed by 0.4 eV per atom on average, and a compound carries its elements' errors in proportion.", "The states at the Fermi level are averaged over about 0.1 eV.", "A label such as Ca1 counts that element's sites, in the structure's order.", "The formation energy is relative to fcc Ca, fcc Cu and diamond Ge."], "structure": {"cell": {"a": 4.178, "b": 4.336, "c": 7.132}, "sites": [["Ca", "1a", 0, 0, 0], ["Ca", "1c", 0.5, 0, 0.4971], ["Cu", "1b", 0, 0.5, 0.3204], ["Ge", "1b", 0, 0.5, 0.6469], ["Ge", "1d", 0.5, 0.5, 0.1809], ["Ge", "1d", 0.5, 0.5, 0.8386]], "relaxed_in": "r²SCAN", "before_relaxation": {"source": "a calculated one from the Alexandria database", "space_group": "Pmm2", "cell": {"a": 4.256, "b": 4.335, "c": 7.182}, "sites": [["Ca", "1a", 0, 0, 0], ["Ca", "1c", 0.5, 0, 0.4988], ["Cu", "1b", 0, 0.5, 0.3207], ["Ge", "1b", 0, 0.5, 0.6499], ["Ge", "1d", 0.5, 0.5, 0.1816], ["Ge", "1d", 0.5, 0.5, 0.8381]]}}, "values": {"formation_energy_eV_per_atom": -0.553, "energy_above_hull_meV_per_atom": 40, "cohesive_energy_eV_per_atom": 3.84, "band_gap_eV": 0.0, "states_at_fermi_level_per_eV_per_atom": 0.27, "unenhanced_sommerfeld_coefficient_mJ_per_K2_per_mol_of_atoms": 0.64, "density_g_per_cm3": 4.65, "volume_Å3_per_atom": 21.54, "magnetic_order": "none", "dimensions_of_bonding": 3, "is_polar": true, "nearest_neighbours_Å": {"Cu–Ge": 2.31, "Ge–Ge": 2.44, "Ca–Ge": 3.13, "Ca–Cu": 3.15}, "neighbours": {"Ca1": "2 Cu at 3.15 Å and 10 Ge (4 at 3.22, 4 at 3.28 and 2 at 3.32 Å)", "Ca2": "8 Ge (2 at 3.13, 4 at 3.19 and 2 at 3.26 Å) and 4 Cu at 3.26 Å", "Cu": "3 Ge (2 at 2.31 and 1 at 2.33 Å) and 6 Ca (2 at 3.15 and 4 at 3.26 Å)", "Ge1": "1 Cu at 2.33 Å, 2 Ge at 2.50 Å and 6 Ca (4 at 3.19 and 2 at 3.32 Å)", "Ge2": "2 Cu at 2.31 Å, 1 Ge at 2.44 Å and 6 Ca (2 at 3.13 and 4 at 3.28 Å)", "Ge3": "3 Ge (1 at 2.44 and 2 at 2.50 Å) and 6 Ca (4 at 3.22 and 2 at 3.26 Å)"}, "lowest_mixture_of_other_formulas": [{"formula": "CaCu2Ge2", "space_group": "I4/mmm", "share_of_atoms": 0.417, "formation_energy_eV_per_atom": -0.414, "structure_is_from": "the Materials Project"}, {"formula": "CaGe", "space_group": "Cmcm", "share_of_atoms": 0.333, "formation_energy_eV_per_atom": -0.757, "structure_is_from": "the Materials Project"}, {"formula": "CaGe2", "space_group": "R-3m", "share_of_atoms": 0.25, "formation_energy_eV_per_atom": -0.56, "structure_is_from": "the Materials Project"}], "energy_above_that_mixture_meV_per_atom": 12}, "repeats": [{"of": "relaxation and ground state", "report": ["VASP relaxed Ca₂CuGe₃ again in r²SCAN, from our DFT code's structure but with its own starting spins, with VASP's own PAW files and energies of the elements. Our DFT code's values are in brackets.", "It has space group Pmm2, with a = 4.181 Å (4.178 Å), b = 4.334 Å (4.336 Å), c = 7.123 Å (7.132 Å), and no atom shifted by more than 0.003 Å within the cell.", "Formation energy: −0.558 eV per atom (−0.553).", "Volume: 21.51 Å³ per atom (21.54).", "Gap: 0.00 eV (0.00)."], "run_times": {"this_calculation": ["The learned potential PET-OMat, finite-difference Hessian to precondition DFT's relaxation, 2 runs (6 atoms): 11 to 12 s each on 4 vCPUs (AMD EPYC)."]}}], "notes_on_the_results": {"notes": ["The crystal lies 40 meV per atom above another structure of this formula, one from Alexandria in space group Fmmm. That structure has a formation energy of −0.593 eV per atom and 21.5 Å³ per atom, and is listed with 12 atoms in its primitive cell. On its own mesh of k-points, that structure's gap is zero in r²SCAN.", "No moments survive from a start with parallel spins."]}, "run_times": {"relaxation_and_ground_state": ["The learned potential PET-MAD, first guess at the structure, which DFT may not use (6 atoms): 16 s on 4 vCPUs (AMD EPYC).", "Our DFT code, r²SCAN single point, 4 runs (6 atoms): from 13 s (240 k-points, light settings) to 29 s (640 k-points) on 4 vCPUs (Intel Xeon), summing to 82 s.", "Our DFT code, r²SCAN relaxation (6 atoms, 294 k-points, 5 steps): 34 s on 4 vCPUs (Intel Xeon).", "Our DFT code, r²SCAN single point with band energies (6 atoms, 336 k-points, bands at 296 k-points): 13 s on 16 vCPUs (Intel Xeon).", "Together these used 12 vCPU-minutes."]}}